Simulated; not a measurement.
{"formula": "Sr2NiIrO6", "space_group": "P1", "property": "altermagnetism and spin splitting", "method": {"name": "r²SCAN+U (U = 2.4 eV on Ni)", "program": "dft", "known_error": "Its classing of a given order agreed with a second analysis for all 137 antiferromagnets in our tests, so it is as sure as the calculated order and structure."}, "notes": ["In the calculated order, spins are opposed in half of the Ir–Ni pairs at 3.91 Å and in half at 3.94 Å. The real crystal's pattern can be another.", "The values leave out spin–orbit coupling.", "The remaining notes are on the crystal's structure and ground state.", "The crystal's structure is within 0.1 Å of space group C2/m.", "With spin–orbit coupling a gap in r²SCAN+U is usually too narrow, so it needn't be nearer the real one than the gap without.", "The magnetic orders were compared without spin–orbit coupling, which is strong on Ir, and can change which is lowest.", "r²SCAN+U can choose the wrong magnetic order, or give one to a crystal that really has none."], "caution": "The crystal's structure or ground state is in some doubt; see the notes after the results.", "values": {"is_altermagnet": false, "largest_spin_moment_within_a_sphere_μB": 1.69}, "structure": {"cell": {"a": 5.537, "b": 5.543, "c": 5.554, "alpha": 60.86, "beta": 60.31, "gamma": 60.15}, "sites": [["Sr", "1a", 0, 0, 0], ["Sr", "1a", 0.4992, 0.506, 0.4954], ["Ni", "1a", 0.7492, 0.7511, 0.7495], ["Ir", "1a", 0.2497, 0.2521, 0.2484], ["O", "1a", 0.0096, 0.4417, 0.5451], ["O", "1a", 0.0411, 0.9766, 0.4595], ["O", "1a", 0.464, 0.5241, 0.0306], ["O", "1a", 0.4888, 0.0704, 0.9456], ["O", "1a", 0.5244, 0.9859, 0.4587], ["O", "1a", 0.9676, 0.5239, 0.0448]], "relaxed_in": "r²SCAN+U (U = 2.4 eV on Ni)", "starting_structure": "a calculated one from the Materials Project"}, "ground_state": {"method": "r²SCAN+U", "program": "dft", "energy_above_hull_meV_per_atom": 0, "magnetic_order": "antiferromagnetic"}, "notes_on_the_results": {"notes": ["It isn't an altermagnet, since a translation takes one spin's atoms to the other's, which makes the two spins' bands the same at every k-point. None of the orders that were searched is one.", "The remaining notes are on the crystal's structure and ground state.", "The crystal's relaxation began in space group I4/m with 10 atoms in the primitive cell, and didn't keep that symmetry.", "The crystal has moments on Ir, which has no U, and in our tests on such compounds the gap in r²SCAN+U was typically a third of HSE06's."]}}